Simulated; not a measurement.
{"title": "AsH₃(g) + Cl* → AsH₂* + HCl(g), at a surface Sn atom next to Ge on Cl-covered Ge(001)-2×1", "sort": "exchange with a surface group", "process": "epitaxy on Ge from the vapour, or its doping, pretreatment or contamination", "equation": "AsH₃(g) + Cl* → AsH₂* + HCl(g)", "surface": "Cl-covered Ge(001)-2×1: rows of dimers, eight to a cell. Each dangling bond bears Cl. The site is the two atoms of one dimer (Sn and Ge), which each bear Cl. The step takes place at the first of those two atoms. In the equation, * marks a group on the surface.", "molecules": ["arsine"], "series": [{"series": "exchange with a surface group, as the reaction changes (crystal: Ge; face: (001)-2×1; cover of the other sites: Cl; at a surface Sn atom next to Ge)", "what_changes": "the reaction", "here": "AsH₃(g) + Cl* → AsH₂* + HCl(g)"}, {"series": "exchange with a surface group, as the site's atoms change (reaction: AsH₃(g) + Cl* → AsH₂* + HCl(g); crystal: Ge; face: (001)-2×1; cover of the other sites: Cl)", "what_changes": "the site's atoms", "here": "at a surface Sn atom next to Ge"}], "method": {"slab": "The slab has 7 atomic layers, and was built at the bulk's r²SCAN+rVV10 lattice constants. Its lowest two layers are held, as is the underside's ending of H. The top's reconstruction and cover were chosen, and weren't tested against others. For this record DFT relaxed all but the 64 held atoms of the slab's 160 (SnGe₁₁₁H₃₂Cl₁₆), in a periodic cell of 16.00 by 16.00 Å at 90° (2.56 nm²) that is 27.5 Å high.", "dft": "Plane-wave PAW DFT in our DFT code, with a cutoff of 510 eV (around which the plane waves fade out), the single k-point (0.25, 0.25), Gaussian smearing of 0.02 eV and a dipole correction. Each gas is one molecule in a box, at the same cutoff. Structures were converged on r²SCAN+rVV10's own forces, to 0.03 eV/Å unless a doubt says otherwise, by our optimiser, in which a learned potential only chooses the next point. Each energy is then a single point with a search for lower electronic states, magnetic ones included. The values in HSE06-D3(BJ), rev-vdW-DF2, RPBE and ωB97M-V are such single points on r²SCAN+rVV10's structures, and not those methods' own minima or saddles. RPBE has no dispersion term, so can put a state that dispersion binds, as it does a large adsorbed molecule, far too high.", "search": "Paths were searched with the potential PET-MAD (PET-MAD-S 1.6, learned from r²SCAN without spin), with D3(BJ) added. From 1 choice of reacting atoms it relaxed 112 poses with the bonds half made, tried to climb from 16 of them to saddles, and drove the bonds from 10 other starts, and found 26 paths, repeats included. 3 of the lowest paths were then tried in DFT. The record gives one that runs downhill from the gas if there is one, and otherwise the lowest, preferring those without side reactions. Each saddle has a negative curvature in DFT, and was followed down on both sides. A lower path, or another reaction altogether, may exist. Any barrier between the gas and the path's start wasn't searched for in DFT.", "clusters": "A value “on a cluster” is the slab's in ωB97M-V, plus the named method's less ωB97M-V's on H12AsClGe3Sn, which is cut from each structure around the reacting atoms, with H on its 9 cut bonds. A gas is its own cluster. Those runs are our DFT code's, all-electron and scalar-relativistic, with the functionals in x2c-TZVPPall with added diffuse functions, and with no counterpoise correction. CCSD(T) is on restricted Hartree–Fock orbitals, with a frozen core and frozen natural orbitals, in x2c-TZVPPall, and MP2 adds the step to x2c-QZVPPall with diffuse functions, without extrapolating. Whatever the cluster leaves out, such as most of a molecule's binding by dispersion, stays the hybrid's. As a test of the cut, the change from r²SCAN+rVV10 to ωB97M-V in the barrier differs by 0.07 eV between cluster and slab, or 9% of that value.", "zero_point_terms": "They are harmonic, from the vibrations of 9 atoms at and around the reacting bonds, with all the others held. Each is for r²SCAN+rVV10's own states, and needn't suit a method whose value is between others.", "warnings": "The optimiser's points go through the program's interface for dynamics, which can warn of a trajectory's energy whenever the search jumps to an unrelated structure. A real change of electronic state at a given structure shows against its single point, and is then listed as a doubt."}, "known_errors": ["This sort of step hasn't been checked against measurements. Where 17 of our saddles' energies from the gas were set against experiments, mostly for small molecules on silicon and metals, r²SCAN+rVV10 was off by 0.38 eV on average (70% of their mean size), and too low in 16. On the same structures the error was 0.30 eV (55%) in rev-vdW-DF2, 0.28 eV (51%) in RPBE.", "In 94 random steps of this kind, a second search with two to four times the tries found a path more than 0.1 eV lower, or one with no barrier, in 6, where barriers averaged 1.0 eV. Six slower ones hadn't ended, and neither search can find a mechanism that wasn't among its routes.", "On our structures, mostly of non-metals, VASP's single points repeated 133 of r²SCAN+rVV10's barriers to 0.008 eV on average (1% of their mean size), and 159 reaction energies to 0.012 eV (1%). A finer k-mesh moved such values by under 0.01 eV on average (under 1%), and by 0.17 eV at most.", "Energies are electronic ones, extrapolated to no smearing, with no zero-point, thermal or entropy terms and no spin–orbit coupling. They hold for this slab and coverage, and the slab's size wasn't varied for this case."], "reacting_bonds": {"site_and_mechanism": "the two bonds swap partners", "bonds_to_form": ["As161–Sn11", "H162–Cl159"], "bonds_to_break": ["As161–H162", "Sn11–Cl159"]}, "outcome": "One saddle was found on the path.", "values": [{"quantity": "barrier", "definition": "The energy of the saddle less that of the path's start.", "eV": {"r²SCAN+rVV10": 0.77, "CCSD(T) on a cluster": 0.89, "HSE06-D3(BJ)": 0.71, "rev-vdW-DF2": 0.72, "RPBE": 1.07, "ωB97M-V": 0.9}, "agreement": "The slab's 4 methods with dispersion span 0.19 eV, or 25% of r²SCAN+rVV10's value.", "zero_point_term_to_add_eV": {"r²SCAN+rVV10": -0.06}}, {"quantity": "saddle's energy from the gas", "definition": "The energy of the saddle less that of the reactants apart. It's negative where the saddle lies below the gas's level.", "eV": {"r²SCAN+rVV10": 0.56, "CCSD(T) on a cluster": 0.65, "HSE06-D3(BJ)": 0.43, "rev-vdW-DF2": 0.56, "RPBE": 1.46, "ωB97M-V": 0.64}, "agreement": "The slab's 4 methods with dispersion agree on the sign, and span 0.21 eV, or 38% of r²SCAN+rVV10's value. RPBE, without dispersion, has the same sign as r²SCAN+rVV10.", "zero_point_term_to_add_eV": {"r²SCAN+rVV10": 0.0}}, {"quantity": "reverse barrier", "definition": "The energy of the saddle less that of the path's end.", "eV": {"r²SCAN+rVV10": 0.74, "CCSD(T) on a cluster": 0.93, "HSE06-D3(BJ)": 0.74, "rev-vdW-DF2": 0.73, "RPBE": 0.81, "ωB97M-V": 0.9}, "agreement": "The slab's 4 methods with dispersion span 0.17 eV, or 23% of r²SCAN+rVV10's value.", "zero_point_term_to_add_eV": {"r²SCAN+rVV10": -0.05}}, {"quantity": "largest rise", "definition": "Each method's own largest rise from one state to a later one, between the reactants and the products, among the states that it calculated. In r²SCAN+rVV10 it's from the path's start to the saddle.", "eV": {"r²SCAN+rVV10": 0.77, "CCSD(T) on a cluster": 0.89, "HSE06-D3(BJ)": 0.71, "rev-vdW-DF2": 0.72, "RPBE": 1.46, "ωB97M-V": 0.9}, "agreement": "The slab's 4 methods with dispersion span 0.19 eV, or 25% of r²SCAN+rVV10's value.", "zero_point_term_to_add_eV": {"r²SCAN+rVV10": -0.06}}, {"quantity": "adsorption energy", "definition": "The energy of the path's start less that of the reactants apart. It's negative where the gas binds, before it reacts. Only places near the reacting sites were searched.", "eV": {"r²SCAN+rVV10": -0.21, "CCSD(T) on a cluster": -0.24, "HSE06-D3(BJ)": -0.28, "rev-vdW-DF2": -0.16, "RPBE": 0.39, "ωB97M-V": -0.26}, "agreement": "The slab's 4 methods with dispersion agree on the sign, and span 0.12 eV, or 57% of r²SCAN+rVV10's value. RPBE, without dispersion, has the opposite sign to r²SCAN+rVV10.", "zero_point_term_to_add_eV": {"r²SCAN+rVV10": 0.05}}, {"quantity": "reaction energy", "definition": "The energy of the products apart less that of the reactants apart. It's negative where the step releases energy. The surface after was relaxed from this path's end, and may not be in its lowest form.", "eV": {"r²SCAN+rVV10": -0.08, "CCSD(T) on a cluster": -0.19, "HSE06-D3(BJ)": -0.22, "rev-vdW-DF2": -0.12, "RPBE": -0.01, "ωB97M-V": -0.14}, "agreement": "The slab's 4 methods with dispersion agree on the sign, and span 0.14 eV.", "zero_point_term_to_add_eV": {"r²SCAN+rVV10": -0.01}}, {"quantity": "reaction energy before anything leaves", "definition": "The energy of the path's end less that of the reactants apart.", "eV": {"r²SCAN+rVV10": -0.18, "CCSD(T) on a cluster": -0.28, "HSE06-D3(BJ)": -0.31, "rev-vdW-DF2": -0.16, "RPBE": 0.64, "ωB97M-V": -0.26}, "agreement": "The slab's 4 methods with dispersion agree on the sign, and span 0.15 eV, or 83% of r²SCAN+rVV10's value. RPBE, without dispersion, has the opposite sign to r²SCAN+rVV10.", "zero_point_term_to_add_eV": {"r²SCAN+rVV10": 0.05}}, {"quantity": "desorption energy of what leaves", "definition": "The energy of the products apart less that of the path's end. It includes the surface's relaxation afterwards, and no barrier to it was searched for.", "eV": {"r²SCAN+rVV10": 0.11, "CCSD(T) on a cluster": 0.1, "HSE06-D3(BJ)": 0.09, "rev-vdW-DF2": 0.04, "RPBE": -0.66, "ωB97M-V": 0.12}, "agreement": "The slab's 4 methods with dispersion agree on the sign, and span 0.08 eV, or 73% of r²SCAN+rVV10's value. RPBE, without dispersion, has the opposite sign to r²SCAN+rVV10.", "zero_point_term_to_add_eV": {"r²SCAN+rVV10": -0.06}}], "rate_constants": {"about": "log₁₀ of rates in s⁻¹ over one saddle at one site, by harmonic transition-state theory. Each takes its method's energies, and r²SCAN+rVV10's quantum vibrations of the atoms that the zero-point terms cover, with those under 50 cm⁻¹ raised to that. The spread is that of the methods with dispersion. It isn't the whole error, since tunnelling, other paths, anharmonic motion and the other atoms' entropy are left out. None is given where a barrier is too low for the theory, or from a molecule that the method binds by under 3kT. They haven't been checked against measurements, and aren't rates of growth or etching.", "tables": [{"of": "From the gas over the saddle. It's for a free site and an ideal gas at 1 Torr, and holds while adsorbed molecules mostly desorb again. None is given where they would mostly fill the site.", "rates": [{"celsius": 300, "log10_per_second": {"r²SCAN+rVV10": -3.3, "CCSD(T) on a cluster": -4.1, "HSE06-D3(BJ)": -2.2, "rev-vdW-DF2": -3.4, "RPBE": -11.2, "ωB97M-V": -4.0}, "spread_in_decades": 1.9}, {"celsius": 400, "log10_per_second": {"r²SCAN+rVV10": -2.5, "CCSD(T) on a cluster": -3.2, "HSE06-D3(BJ)": -1.5, "rev-vdW-DF2": -2.5, "RPBE": -9.2, "ωB97M-V": -3.1}, "spread_in_decades": 1.7}, {"celsius": 500, "log10_per_second": {"r²SCAN+rVV10": -1.9, "CCSD(T) on a cluster": -2.5, "HSE06-D3(BJ)": -1.0, "rev-vdW-DF2": -1.9, "RPBE": -7.7, "ωB97M-V": -2.4}, "spread_in_decades": 1.5}]}, {"of": "From the path's start over the saddle. The molecule can desorb instead, so this doesn't rank gases by how readily they react.", "rates": [{"celsius": 300, "log10_per_second": {"r²SCAN+rVV10": 5.6, "CCSD(T) on a cluster": 4.5, "HSE06-D3(BJ)": 6.0, "rev-vdW-DF2": null, "RPBE": null, "ωB97M-V": 4.4}}, {"celsius": 400, "log10_per_second": {"r²SCAN+rVV10": null, "CCSD(T) on a cluster": 5.6, "HSE06-D3(BJ)": 6.9, "rev-vdW-DF2": null, "RPBE": null, "ωB97M-V": 5.5}}, {"celsius": 500, "log10_per_second": {"r²SCAN+rVV10": null, "CCSD(T) on a cluster": null, "HSE06-D3(BJ)": 7.6, "rev-vdW-DF2": null, "RPBE": null, "ωB97M-V": 6.4}}]}]}, "states": {"about": "All of these are r²SCAN+rVV10's, unless a key names another method. An atom's number is its place in the cell, and a bonded neighbour is any atom within about 1.3 times the sum of the covalent radii, which at a saddle can be a mere contact. Energies count from the surface before the step, with any arriving gas far away. An imaginary wavenumber is from DFT's curvature along a direction that the optimiser's model gave, so its size is a lower limit. Stiff vibrations are the harmonic ones above 1300 cm⁻¹, of the atoms around the reacting bonds alone. Bader's charges are left out where their basins were doubtful, and on a slab with covalent bonds between like atoms, where their signs can mislead. Löwdin's are on another scale, and are too positive by the electrons that their orbitals miss, as their mean shows. A slab's gap and edges are those of the whole thin slab at its k-points, surface states and underside included, so they aren't the material's own. Those points omit Γ, so they can overstate even the slab's gap, and serve only to compare states. Where a molecule has no bound empty level, its LUMO is a state of its box. The dipole is the whole cell's, and is positive where its positive end is on top.", "in_order": [{"state": "the surface before the step", "is": "a minimum", "lengths_Å": {"Sn11–Cl159": 2.33}, "bonded_neighbours_Å": {"Sn11": "Cl159 2.33, Ge23 2.62, Ge27 2.62, Ge12 2.69", "Cl159": "Sn11 2.33"}, "loewdin_charges_e": {"Sn11": 0.58, "Cl159": -0.26, "mean of all atoms": 0.03}, "gap_eV": {"r²SCAN+rVV10": 1.75, "HSE06-D3(BJ)": 2.15}, "band_edges_from_the_vacuum_eV": {"r²SCAN+rVV10": {"highest_filled": -6.61, "lowest_empty": -4.86}, "HSE06-D3(BJ)": {"highest_filled": -6.87, "lowest_empty": -4.72}}, "dipole_e_Å": -2.07}, {"state": "the arriving gas", "is": "a molecule of AsH₃", "lengths_Å": {"As161–H162": 1.52}, "stiff_vibrations_per_cm": [2189, 2204, 2204], "bonded_neighbours_Å": {"As161": "H164 1.52, H163 1.52, H162 1.52", "H162": "As161 1.52"}, "loewdin_charges_e": {"As161": 0.09, "H162": 0.03, "mean of all atoms": 0.04}, "homo_lumo_gap_eV": {"r²SCAN+rVV10": 6.79, "HSE06-D3(BJ)": 6.85}}, {"state": "the path's start", "is": "a minimum", "energy_eV": -0.21, "lengths_Å": {"As161–Sn11": 3.7, "H162–Cl159": 3.36, "As161–H162": 1.51, "Sn11–Cl159": 2.34}, "stiff_vibrations_per_cm": [2204, 2222, 2226], "bonded_neighbours_Å": {"Sn11": "Cl159 2.34, Ge23 2.63, Ge27 2.63, Ge12 2.71", "Cl159": "Sn11 2.34", "As161": "H163 1.51, H162 1.51, H164 1.51", "H162": "As161 1.51"}, "loewdin_charges_e": {"Sn11": 0.57, "Cl159": -0.27, "As161": 0.09, "H162": 0.03, "mean of all atoms": 0.03}, "gap_eV": {"r²SCAN+rVV10": 1.74, "HSE06-D3(BJ)": 2.14}, "dipole_e_Å": -1.91}, {"state": "the saddle", "is": "a saddle", "energy_eV": 0.56, "lengths_Å": {"As161–Sn11": 2.63, "H162–Cl159": 1.86, "As161–H162": 1.58, "Sn11–Cl159": 3.77}, "angles_deg": {"H162–As161–Sn11": 98, "Cl159–Sn11–As161": 58, "As161–H162–Cl159": 144, "Sn11–Cl159–H162": 60}, "imaginary_wavenumber_per_cm": 314, "stiff_vibrations_per_cm": [1566, 2269, 2301], "bonded_neighbours_Å": {"Sn11": "Ge23 2.60, Ge27 2.60, Ge12 2.66, As161 2.63", "Cl159": "none", "As161": "H163 1.49, H164 1.50, H162 1.58, Sn11 2.63", "H162": "As161 1.58"}, "loewdin_charges_e": {"Sn11": 0.32, "Cl159": -0.44, "As161": 0.34, "H162": 0.13, "mean of all atoms": 0.03}, "gap_eV": {"r²SCAN+rVV10": 1.74, "HSE06-D3(BJ)": 2.14}, "dipole_e_Å": -1.49}, {"state": "the path's end", "is": "a minimum", "energy_eV": -0.18, "lengths_Å": {"As161–Sn11": 2.61, "H162–Cl159": 1.31, "As161–H162": 3.52, "Sn11–Cl159": 3.62}, "stiff_vibrations_per_cm": [2158, 2174, 2471], "bonded_neighbours_Å": {"Sn11": "As161 2.61, Ge27 2.63, Ge23 2.63, Ge12 2.68", "Cl159": "H162 1.31", "As161": "H164 1.52, H163 1.52, Sn11 2.61", "H162": "Cl159 1.31"}, "loewdin_charges_e": {"Sn11": 0.35, "Cl159": -0.19, "As161": 0.07, "H162": 0.23, "mean of all atoms": 0.03}, "gap_eV": {"r²SCAN+rVV10": 1.75, "HSE06-D3(BJ)": 2.15}, "dipole_e_Å": -1.76}, {"state": "the surface after the step", "is": "a minimum", "lengths_Å": {"As161–Sn11": 2.61}, "stiff_vibrations_per_cm": [2169, 2180], "bonded_neighbours_Å": {"Sn11": "As161 2.61, Ge27 2.63, Ge23 2.63, Ge12 2.69", "As161": "H164 1.52, H163 1.52, Sn11 2.61"}, "loewdin_charges_e": {"Sn11": 0.34, "As161": 0.08, "mean of all atoms": 0.03}, "gap_eV": {"r²SCAN+rVV10": 1.75, "HSE06-D3(BJ)": 2.15}, "band_edges_from_the_vacuum_eV": {"r²SCAN+rVV10": {"highest_filled": -6.42, "lowest_empty": -4.67}, "HSE06-D3(BJ)": {"highest_filled": -6.66, "lowest_empty": -4.51}}, "dipole_e_Å": -1.78}, {"state": "the leaving gas", "is": "a molecule of HCl", "lengths_Å": {"H162–Cl159": 1.28}, "stiff_vibrations_per_cm": [2971], "bonded_neighbours_Å": {"Cl159": "H162 1.28", "H162": "Cl159 1.28"}, "loewdin_charges_e": {"Cl159": -0.19, "H162": 0.28, "mean of all atoms": 0.05}, "homo_lumo_gap_eV": {"r²SCAN+rVV10": 7.77, "HSE06-D3(BJ)": 8.29}}]}, "structures": {"about": "Positions in Å of the reacting groups and the atoms that hold them, with the vacuum along +z. The slab is periodic in its plane, so two bonded atoms may be printed a cell apart. The minima and saddles are r²SCAN+rVV10's.", "the path's start": "Sn11 8.72 8.00 15.61; Ge12 11.43 7.97 15.41; Ge23 8.08 5.96 14.07; Ge27 8.06 10.06 14.13; Cl159 7.43 7.68 17.54; As161 9.99 9.51 18.73; H162 10.14 8.20 19.46; H163 8.85 9.98 19.61; H164 11.06 10.20 19.55", "the saddle": "Sn11 8.79 8.04 15.48; Ge12 11.45 8.00 15.36; Ge23 8.05 5.93 14.15; Ge27 8.06 10.09 14.05; Cl159 5.89 5.77 16.29; As161 7.82 7.84 17.92; H162 6.71 6.76 17.63; H163 7.31 9.14 18.45; H164 8.87 7.45 18.92", "the path's end": "Sn11 8.73 8.04 15.70; Ge12 11.39 8.01 15.36; Ge23 8.09 5.99 14.18; Ge27 8.09 10.01 14.09; Cl159 6.07 5.98 17.04; As161 8.19 8.38 18.23; H162 5.15 6.89 17.27; H163 9.51 9.13 18.37; H164 8.87 7.05 18.52"}, "run_times": ["relaxations with the learned potential PET-MAD and D3(BJ) (160 atoms): 30 s on 8 vCPUs (AMD EPYC).", "search for the step's paths with the learned potential PET-MAD and D3(BJ) (164 atoms): 2,324 s on 16 vCPUs (AMD EPYC).", "r²SCAN+rVV10 relaxation in our DFT code, with the learned potential PET-MAD choosing the steps, 3 runs (160 to 164 atoms): 192 to 243 s each on 16 vCPUs (AMD EPYC, Intel Xeon).", "r²SCAN+rVV10 single point in our DFT code, with a search for lower electronic states, 6 runs (160 to 164 atoms): 269 to 1,178 s each on 16 vCPUs (AMD EPYC, Intel Xeon).", "r²SCAN+rVV10 relaxation of a molecule in our DFT code, with the learned potential PET-MAD choosing the steps, 2 runs (2 to 4 atoms): 14 to 41 s each on 8 vCPUs (AMD EPYC, Intel Xeon).", "r²SCAN+rVV10 single point of a molecule in our DFT code, with a search for lower electronic states, 2 runs (2 to 4 atoms): 15 s each on 8 vCPUs (AMD EPYC, AMD EPYC 9755).", "r²SCAN+rVV10 search for saddles and their ends in our DFT code, with the learned potential PET-MAD choosing the steps (164 atoms): 3,023 s on 16 vCPUs (Intel Xeon).", "rev-vdW-DF2 single point of a molecule in our DFT code, with a search for lower electronic states, 2 runs (2 to 4 atoms): 11 to 25 s each on 8 vCPUs (AMD EPYC, Intel Xeon).", "RPBE single point of a molecule in our DFT code, with a search for lower electronic states, 2 runs (2 to 4 atoms): 7 to 14 s each on 8 vCPUs (AMD EPYC, Intel Xeon).", "HSE06-D3(BJ) single point of a molecule in our DFT code, with a search for lower electronic states, 2 runs (2 to 4 atoms): 12 to 14 s each on 8 vCPUs (AMD EPYC, AMD EPYC 9755).", "ωB97M-V single point of a molecule in our DFT code, with a search for lower electronic states, 2 runs (2 to 4 atoms): 36 to 39 s each on 8 vCPUs (AMD EPYC, AMD EPYC 9755).", "rev-vdW-DF2 single point in our DFT code, with a search for lower electronic states (160 atoms): 291 s on 16 vCPUs (Intel Xeon 6975P-C).", "RPBE single point in our DFT code, with a search for lower electronic states (160 atoms): 544 s on 16 vCPUs (Intel Xeon).", "HSE06-D3(BJ) single point in our DFT code, with a search for lower electronic states (160 atoms): 42 s on one H100.", "ωB97M-V single point in our DFT code, with a search for lower electronic states (160 atoms): 130 s on one H100.", "rev-vdW-DF2 single points on 4 structures in our DFT code, with a search for lower electronic states (164 atoms): 1,085 s on 16 vCPUs (Intel Xeon 6975P-C).", "RPBE single points on 4 structures in our DFT code, with a search for lower electronic states (164 atoms): 1,280 s on 16 vCPUs (AMD EPYC 9755).", "HSE06-D3(BJ) single points on 4 structures in our DFT code, with a search for lower electronic states (164 atoms): 177 s on one H100.", "ωB97M-V single points on 4 structures in our DFT code, with a search for lower electronic states (164 atoms): 556 s on one H100.", "r²SCAN+rVV10 force constants by finite differences in our DFT code, 5 runs (160 to 164 atoms): 1,646 to 3,328 s each on 16 vCPUs (AMD EPYC, AMD EPYC 9755, Intel Xeon).", "r²SCAN+rVV10 force constants by finite differences in our DFT code, 2 runs (2 to 4 atoms): 32 to 38 s each on 8 vCPUs (AMD EPYC, AMD EPYC 9755).", "single points of a molecule or a capped cluster in HSE06-D3(BJ), ωB97M-V, r²SCAN+rVV10, in a triple-zeta basis, in our DFT code, 7 runs (2 to 18 atoms): 3 to 74 s each on 8 vCPUs (AMD EPYC, Intel Xeon).", "CCSD(T) of a molecule or a capped cluster in a triple-zeta basis, with MP2 in a quadruple-zeta one, in our DFT code, 2 runs (14 to 16 atoms): 143 to 151 s each on 16 vCPUs (Intel Xeon).", "CCSD(T) of a molecule or a capped cluster in a triple-zeta basis, with MP2 in a quadruple-zeta one, in our DFT code, 2 runs (2 to 4 atoms): 4 to 5 s each on 8 vCPUs (AMD EPYC).", "CCSD(T) of a molecule or a capped cluster in a triple-zeta basis, with MP2 in a quadruple-zeta one, in our DFT code, 3 runs (18 atoms): 44 to 179 s each on 32 vCPUs (AMD EPYC)."]}